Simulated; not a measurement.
{"reaction": "[Zr(OH)₄(H₂O)₂] + H₃P₂O₇⁻ + H⁺ ⇌ [Zr(P₂O₇)(H₂O)₆]", "what": "Exchange of hydroxide, oxide or water for H₃P₂O₇⁻, and a proton, to give Zr(IV) with 1 × pyrophosphate, at a net charge of 0", "ligand": {"name": "pyrophosphate", "as_a_neutral_molecule": "H₄P₂O₇", "SMILES_without_its_movable_protons,_and_with_its_donors_numbered": "[O-:1]P([O-:2])(=[O:3])OP([O-:4])([O-:5])=[O:6]"}, "about": "An equilibrium in water at 25 °C and infinite dilution, of the sort that decides what wet etches, cleans and polishes dissolve and keep in solution. A complex here has one central atom, and is given in its lowest form found, with whatever number of bound waters that has. Ions and ligands are crossed to fill series, so many of these species would really precipitate, polymerise or react further, or form too slowly to be seen, and none of that is considered.", "series": ["Exchange of hydroxide, oxide or water for H₃P₂O₇⁻, and a proton, to give M(IV) with 1 × pyrophosphate, at a net charge of 0", "Exchange of hydroxide, oxide or water for L, with a charge of −1, and a proton, to give Zr(IV) with 1 × L, at a net charge of 0", "Exchange of hydroxide, oxide or water for H₃P₂O₇⁻, and a proton, to give Zr(IV) with n × pyrophosphate, at a net charge of 0", "Exchange of hydroxide, oxide or water for H₃P₂O₇⁻, and a proton, to give Zr(IV) with 1 × pyrophosphate, at a net charge of q"], "method": {"solvent": "There are two models of the water, both inside a continuum. The fuller one gives each solute 12 explicit outer waters, beyond any that are bound to its centre. The other has no outer waters. The continuum has no hydrogen bonds, and hydrates small or highly charged ions too weakly, so without outer waters a reaction that neutralises charge is often too favourable by many powers of ten.", "structures": "The learned potential OrbMol-v2, with a cheap continuum and corrections from DFT, searched the number of bound waters, the donors, the protons' places, the shape and the conformation. The lowest forms were then relaxed in B3LYP-D4 by PySCF, in C-PCM water with SMD's radii, with def2-SVP on H to F, def2-TZVP on heavier atoms (less the main groups' f functions), and diffuse functions on N, chalcogens and halogens. They were ranked by their free energy in ωB97M-V, the main method, less 8 kJ/mol for each bound water, which is our estimate of its gain from outer waters. The lowest was given outer waters, as were any close second and any likely form with one or two more bound waters, which may last only among outer ones. The lowest of those was then taken, by that method and the potential's vibrations, or by DFT's own where those were in doubt. It's used in every method. The model with no outer waters uses the form from which that cluster was begun, which needn't be its own lowest. Except under its clusters, a species is described below as it is with no outer waters.", "outer_waters": "The learned potential searched about 250 arrangements of the outer waters on that form, and B3LYP-D4 relaxed the whole of the likeliest cluster in which the solute keeps its protons and ligands. Its vibrations are from one-sided differences of DFT's forces, less the potential's estimate of their anharmonic error. A solute X has the chemical potential of X(H₂O)₁₂, less that of (H₂O)₁₂ at a twelfth of the liquid's concentration. One minimum so stands for the liquid's many arrangements. Bound waters may come off as it relaxes, which leaves more than 12 outer ones, and those further ones are subtracted at water's own chemical potential. The solute's conformation isn't searched again among the waters, so it may keep an inner hydrogen bond that they would really open. A free ligand, or an ion with only water's ligands, usually has the mean of two or three independent searches. Any CCSD(T) value with outer waters is ωB97M-V's, plus what CCSD(T) changes in the reaction without them, in which each proton is for this counted as H₃O⁺ less H₂O. There is none if a species has another form among the waters.", "free_energies": "All methods share the terms for nuclear motion: a rigid rotor with B3LYP-D4's unscaled harmonic vibrations, from differences of its forces, with Grimme's free-rotor entropy for modes under about 100 cm⁻¹. Small imaginary wavenumbers, which waters' nearly free turns often give, count as real. The terms include the spin's multiplicity and the symmetry number, which for a complex and its clusters is that of its donors on the nearest ideal polyhedron, halved if it's chiral and its ligand isn't. A linear complex has the whole molecule's, if that is larger. Other forms, conformers and orbital degeneracy aren't counted. Solutes are at 1 mol/L, and water is the pure liquid.", "stand_ins": "So it searched again, with a closed-shell element standing in for the centre, for the outer waters of [Zr(OH)₄(H₂O)₂], and for the outer waters of [Zr(P₂O₇)(H₂O)₆]. DFT relaxed both results with the real element, and the second was taken if it was clearly lower or a new form.", "open_forms": "Where one of the free ligand's lowest forms was closed by a hydrogen bond from an acidic OH, its open conformers were searched too, and the lowest was also given outer waters, unless it lay far higher.", "energies": "Final energies are single points by PySCF, in the def2-TZVPD basis with density fitting, in SMD's continuum of water at 25 °C, with SMD18's radii for Br and I and at least 2 Å for each metal. Elements past Kr have def2's scalar-relativistic core potentials, and there is no other relativity, no spin–orbit coupling and no counterpoise correction. The second continuum is C-PCM, with 1.2 times the van der Waals radii (1.32 Å for H, and at least 2.4 Å for metals) and no surface tensions. The values in a vacuum are on the same structures. There most ions with two or more negative charges don't bind their last electrons, which only the basis holds in. ", "water": "With outer waters, a water molecule's chemical potential is the step from (H₂O)₁₂ to (H₂O)₁₃, by the means of about 16 searches of each. Without them, it's that of one molecule in the continuum, at 55.34 mol/L.", "protons": "With outer waters, the proton's chemical potential is calculated, as the step from (H₂O)₁₂ to H⁺(H₂O)₁₂. Without them it isn't calculated: its hydration free energy is −1112.5 kJ/mol, which Tissandier and colleagues derived from measurements (as given by Kelly, Cramer and Truhlar, J. Phys. Chem. B 111, 408).", "properties": "Charges, spins and Wiberg's bond orders are of ωB97M-V's orbitals in SMD, in intrinsic atomic orbitals that are built on the free atoms' Hartree–Fock orbitals. The frontier levels are that calculation's too, where the lowest empty one is often a diffuse state, and the dipole is about the centre of mass.", "tests": "Of 464 species that were searched again with twice the starts, 13 came out over 14 kJ/mol lower with outer waters, which is 2.5 powers of ten in a constant, and 13 as much higher. The largest fall was 25 kJ/mol. Of 925 searches of outer waters on ions that had several, 1 ended over 25 kJ/mol above their middle one, or the lower of two. Such a stray is left out, but wouldn't be noticed in a complex with a ligand, which nearly always has only one. In 189 reactions with no outer waters, ωB97M-V/def2-QZVPPD was 2.9 kJ/mol from the main method on average (4.2% of their free energies' mean size). In 189 reactions with no outer waters, ωB97M-V by Psi4 was 0.9 kJ/mol from the main method on average (1.3% of their free energies' mean size).", "runs": "The runs below include those on rival forms, whose warnings needn't apply to the forms that are used."}, "doubts": ["Some of these results are doubtful; see the notes after them."], "results": [{"model": "with 12 outer waters", "equation": "[Zr(OH)₄(H₂O)₂] + H₃P₂O₇⁻ + H⁺ ⇌ [Zr(P₂O₇)(H₂O)₆]", "known_error": "We found too few measured constants of this sort to check it. As a rough guide, this is the check of our binding constants. Against 553 binding constants that were measured, or follow from measured constants, ωB97M-V's values with 12 outer waters were 2.5 powers of ten off on average (50% of their mean size), with a mean error of +1.8.", "scatter": "Independent searches of one solute's outer waters scatter by about 6 kJ/mol, which here is a standard deviation of about 1.3 in the value.", "log₁₀ K of exchange": {"ωB97M-V": 17.7, "PBE0-D3(BJ)": 12.2, "r²SCAN-D4": 11.6}, "agreement": "The 3 methods agree in sign, and span 6.1, or 34% of ωB97M-V's value. They share the structures and the model of the water, whose errors aren't in that spread."}, {"model": "with no outer waters", "equation": "[Zr(OH)₄(H₂O)₂] + H₃P₂O₇⁻ + H⁺ ⇌ [Zr(P₂O₇)(H₂O)₆]", "known_error": "We found too few measured constants of this sort to check it. As a rough guide, this is the check of our binding constants. Against 553 binding constants that were measured, or follow from measured constants, ωB97M-V's values with no outer waters were 9.3 powers of ten off on average (185% of their mean size), with a mean error of +9.3.", "log₁₀ K of exchange": {"ωB97M-V": 15.1, "PBE0-D3(BJ)": 17.0, "r²SCAN-D4": 16.7, "LC-ωPBE-D3(BJ)": 18.3}, "agreement": "The 4 methods agree in sign, and span 3.2, or 21% of ωB97M-V's value. They share the structures and the model of the water, whose errors aren't in that spread.", "in_another_continuum": {"ωB97M-V in C-PCM": 10.0}}], "free_energy's_parts_kJ_per_mol": {"ωB97M-V energy in a vacuum": -1211.4, "ωB97M-V SMD solvation": -132.9, "the protons' cited hydration": 1112.5, "B3LYP-D4 nuclear motion, with spin and symmetry": 145.6, "total with no outer waters": -86.2, "ωB97M-V change to the model with outer waters": -15.1, "total with 12 outer waters": -101.2}, "species": [{"species": "[Zr(OH)₄(H₂O)₂]", "spin": "singlet", "coordination_number": 6, "shape": "distorted octahedral", "opposite_each_other": ["H₂O and OH", "H₂O and OH", "OH and OH"], "bonds_to_the_centre": [{"donor": "OH", "B3LYP-D4_lengths_Å": [2.015, 2.015, 2.033, 2.061], "ωB97M-V_bond_orders": [0.83, 0.83, 0.79, 0.7]}, {"donor": "H₂O", "B3LYP-D4_lengths_Å": [2.362, 2.386], "ωB97M-V_bond_orders": [0.27, 0.25]}], "ωB97M-V_charges_e": {"Zr": 1.71, "H₂O, on average": 0.15, "OH, on average": -0.51}, "most_positive_proton": {"on": "O", "ωB97M-V_charge_e": 0.434, "B3LYP-D4_bond_length_Å": 0.97}, "ωB97M-V_levels_eV": {"highest filled": -10.62, "lowest empty": 0.563}, "ωB97M-V_dipole_D": 12.21, "ωB97M-V_SMD_solvation_energy_kJ_per_mol": -176.8, "B3LYP-D4_zero_point_energy_kJ_per_mol": 250.1, "symmetry_number": 2, "searched": {"relaxations by the learned potential": 264, "constitutions ranked by DFT": 14, "forms that DFT began to relax": 6}, "other_forms": [{"form": "[Zr(OH)₄(H₂O)]", "spin": "singlet", "shape": "trigonal bipyramidal", "donors": {"OH": 4, "H₂O": 1}, "free_energy_above_it_with_no_outer_waters_kJ_per_mol": {"ωB97M-V": 7.4, "PBE0-D3(BJ)": 0.7, "r²SCAN-D4": 7.3, "LC-ωPBE-D3(BJ)": 3.1}}, {"form": "[Zr(OH)₄(H₂O)₃]", "spin": "singlet", "shape": "capped octahedral", "donors": {"H₂O": 3, "OH": 4}, "free_energy_above_it_with_no_outer_waters_kJ_per_mol": {"ωB97M-V": 27.1, "PBE0-D3(BJ)": 32.0, "r²SCAN-D4": 24.3, "LC-ωPBE-D3(BJ)": 34.2}}], "its_clusters_with_outer_waters": [{"hydrogen_bonds_given_to_the_outer_waters": 7, "hydrogen_bonds_taken_from_them": 5, "ωB97M-V_charge_on_them_e": 0.01, "B3LYP-D4_bonds_to_the_centre_Å": {"OH": [2.018, 2.043, 2.054, 2.1], "H₂O": [2.294, 2.315]}, "ωB97M-V_chemical_potential_less_that_with_no_outer_waters_kJ_per_mol": -18.4}, {"hydrogen_bonds_given_to_the_outer_waters": 7, "hydrogen_bonds_taken_from_them": 4, "ωB97M-V_charge_on_them_e": 0.1, "B3LYP-D4_bonds_to_the_centre_Å": {"OH": [2.018, 2.028, 2.04, 2.074], "H₂O": [2.307, 2.366]}, "ωB97M-V_chemical_potential_less_that_with_no_outer_waters_kJ_per_mol": -4.7}, {"hydrogen_bonds_given_to_the_outer_waters": 8, "hydrogen_bonds_taken_from_them": 7, "ωB97M-V_charge_on_them_e": -0.05, "B3LYP-D4_bonds_to_the_centre_Å": {"OH": [2.003, 2.031, 2.077, 2.115], "H₂O": [2.304, 2.339]}, "ωB97M-V_chemical_potential_less_that_with_no_outer_waters_kJ_per_mol": -9.5}]}, {"species": "H₃P₂O₇⁻", "spin": "singlet", "the_ligands'_movable_protons_are_on": {"phosphoryl O": 3}, "most_positive_proton": {"on": "O", "ωB97M-V_charge_e": 0.448, "B3LYP-D4_bond_length_Å": 0.974}, "ωB97M-V_most_negative_donor's_charge_e": -1.12, "ωB97M-V_levels_eV": {"highest filled": -10.5, "lowest empty": 0.755}, "ωB97M-V_dipole_D": 11.35, "ωB97M-V_SMD_solvation_energy_kJ_per_mol": -325.2, "B3LYP-D4_zero_point_energy_kJ_per_mol": 161.7, "symmetry_number": 1, "searched": {"relaxations by the learned potential": 440, "constitutions ranked by DFT": 2, "forms that DFT began to relax": 5}, "other_forms": [{"form": "H₃P₂O₇⁻", "spin": "singlet", "the_ligands'_movable_protons_are_on": {"phosphoryl O": 3}, "conformation": "closed by a hydrogen bond from an acidic OH to another of its oxygens", "free_energy_above_it_with_no_outer_waters_kJ_per_mol": {"ωB97M-V": -11.1, "PBE0-D3(BJ)": -15.2, "r²SCAN-D4": -14.3, "LC-ωPBE-D3(BJ)": -12.9}}], "forms_compared_with_outer_waters": {"about": "Each is from its own search, and as DFT left it. Their free energies are by ωB97M-V and the learned potential's vibrations, and are unsure by about 10 kJ/mol. ", "forms": [{"form": "H₃P₂O₇⁻", "spin": "singlet", "the_ligands'_movable_protons_are_on": {"phosphoryl O": 3}, "free_energy_kJ_per_mol": 0}, {"form": "H₃P₂O₇⁻", "spin": "singlet", "the_ligands'_movable_protons_are_on": {"phosphoryl O": 3}, "conformation": "closed by a hydrogen bond from an acidic OH to another of its oxygens", "free_energy_kJ_per_mol": 3}]}, "its_clusters_with_outer_waters": [{"hydrogen_bonds_given_to_the_outer_waters": 3, "hydrogen_bonds_taken_from_them": 9, "ωB97M-V_charge_on_them_e": -0.02, "ωB97M-V_chemical_potential_less_that_with_no_outer_waters_kJ_per_mol": -65.3}, {"hydrogen_bonds_given_to_the_outer_waters": 3, "hydrogen_bonds_taken_from_them": 8, "ωB97M-V_charge_on_them_e": -0.05, "ωB97M-V_chemical_potential_less_that_with_no_outer_waters_kJ_per_mol": -50.3}, {"hydrogen_bonds_given_to_the_outer_waters": 3, "hydrogen_bonds_taken_from_them": 8, "ωB97M-V_charge_on_them_e": 0.0, "ωB97M-V_chemical_potential_less_that_with_no_outer_waters_kJ_per_mol": -60.3}]}, {"species": "[Zr(P₂O₇)(H₂O)₆]", "spin": "singlet", "coordination_number": 8, "shape": "square antiprismatic", "bonds_to_the_centre": [{"donor": "phosphoryl O of P₂O₇", "B3LYP-D4_lengths_Å": [2.053, 2.058], "ωB97M-V_bond_orders": [0.7, 0.69]}, {"donor": "H₂O", "B3LYP-D4_lengths_Å": [2.264, 2.28, 2.3, 2.302, 2.304, 2.312], "ωB97M-V_bond_orders": [0.39, 0.37, 0.34, 0.33, 0.34, 0.33]}], "ωB97M-V_charges_e": {"Zr": 1.79, "P₂O₇": -2.82, "H₂O, on average": 0.17}, "most_positive_proton": {"on": "O", "ωB97M-V_charge_e": 0.443, "B3LYP-D4_bond_length_Å": 0.971}, "ωB97M-V_levels_eV": {"highest filled": -10.013, "lowest empty": 0.459}, "ωB97M-V_dipole_D": 46.63, "ωB97M-V_SMD_solvation_energy_kJ_per_mol": -635.0, "B3LYP-D4_zero_point_energy_kJ_per_mol": 475.9, "symmetry_number": 1.0, "searched": {"relaxations by the learned potential": 264, "constitutions ranked by DFT": 32, "forms that DFT began to relax": 9}, "other_forms": [{"form": "[Zr(HP₂O₇)(OH)(H₂O)₄]", "spin": "singlet", "shape": "pentagonal bipyramidal", "donors": {"phosphoryl O of HP₂O₇": 2, "H₂O": 4, "OH": 1}, "the_ligands'_movable_protons_are_on": {"phosphoryl O": 1}, "free_energy_above_it_with_no_outer_waters_kJ_per_mol": {"ωB97M-V": -18.1, "PBE0-D3(BJ)": -21.0, "r²SCAN-D4": -14.6, "LC-ωPBE-D3(BJ)": -20.5}}, {"form": "[Zr(HP₂O₇)(OH)(H₂O)₃]", "spin": "singlet", "shape": "pentagonal bipyramidal", "donors": {"phosphoryl O of HP₂O₇": 3, "H₂O": 3, "OH": 1}, "the_ligands'_movable_protons_are_on": {"phosphoryl O": 1}, "free_energy_above_it_with_no_outer_waters_kJ_per_mol": {"ωB97M-V": -20.0, "PBE0-D3(BJ)": -20.8, "r²SCAN-D4": -12.0, "LC-ωPBE-D3(BJ)": -24.0}}], "B3LYP-D4_harmonic_wavenumbers_cm⁻¹": "25 35 71 98 123 139 147 158 170 176 186 191 197 205 217 221 230 237 249 254 265 266 276 282 303 312 313 320 336 355 369 374 404 413 416 425 446 460 469 491 509 544 561 578 588 635 652 675 681 697 787 846 933 946 1012 1020 1027 1052 1182 1189 1551 1553 1565 1584 1593 1597 2774 2792 3736 3738 3739 3741 3788 3788 3820 3820 3820 3824", "B3LYP-D4_atoms_Å": "Zr 0.000 0.000 0.000; O 1.833 0.892 -0.239; P 2.965 1.351 0.753; O 3.437 0.136 1.528; O 3.999 2.187 0.077; O 2.184 2.320 1.806; P 0.630 2.351 2.308; O 0.049 0.978 1.810; O 0.643 2.451 3.796; O -0.050 3.464 1.535; O -1.276 -1.244 1.457; O 0.320 0.342 -2.265; O -2.084 -0.198 -0.963; O -0.825 2.056 -0.465; O -0.096 -2.117 -0.895; O 1.439 -1.409 1.069; H -1.640 -0.739 2.203; H -1.984 -1.825 1.132; H -0.084 -0.243 -2.927; H 1.254 0.449 -2.510; H -2.457 -1.065 -1.196; H -2.336 0.417 -1.671; H -0.565 2.749 0.236; H -0.595 2.410 -1.338; H 0.675 -2.680 -0.719; H -0.378 -2.283 -1.809; H 2.283 -0.916 1.355; H 1.066 -1.837 1.857", "forms_compared_with_outer_waters": {"about": "Each is from its own search, and as DFT left it. Their free energies are by ωB97M-V and the learned potential's vibrations, and are unsure by about 10 kJ/mol. ", "forms": [{"form": "[Zr(P₂O₇)(H₂O)₆]", "spin": "singlet", "shape": "square antiprismatic", "donors": {"phosphoryl O of P₂O₇": 2, "H₂O": 6}, "free_energy_kJ_per_mol": 0}, {"form": "[Zr(HP₂O₇)(OH)(H₂O)₄]", "spin": "singlet", "shape": "pentagonal bipyramidal", "donors": {"phosphoryl O of HP₂O₇": 2, "H₂O": 4, "OH": 1}, "the_ligands'_movable_protons_are_on": {"phosphoryl O": 1}, "free_energy_kJ_per_mol": 34}]}, "its_clusters_with_outer_waters": [{"hydrogen_bonds_given_to_the_outer_waters": 7, "hydrogen_bonds_taken_from_them": 7, "ωB97M-V_charge_on_them_e": 0.13, "B3LYP-D4_bonds_to_the_centre_Å": {"phosphoryl O of P₂O₇": [2.072, 2.081], "H₂O": [2.262, 2.278, 2.28, 2.284, 2.29, 2.318]}, "ωB97M-V_chemical_potential_less_that_with_no_outer_waters_kJ_per_mol": -77.5}], "the_first_cluster's_B3LYP-D4_atoms_Å": "Zr 0.000 0.000 0.000; O 1.813 0.976 0.230; P 2.696 1.512 1.389; O 3.259 0.327 2.161; O 3.672 2.547 0.929; O 1.646 2.237 2.405; P 0.045 2.479 2.258; O -0.501 1.158 1.654; O -0.462 2.671 3.666; O -0.179 3.618 1.290; O -1.679 -1.078 1.066; O 0.984 0.054 -2.060; O -1.707 -0.294 -1.483; O -0.584 2.021 -0.876; O 0.404 -2.163 -0.636; O 1.051 -1.203 1.680; H -1.554 -1.161 2.040; H -2.079 -1.926 0.746; H 0.607 -0.538 -2.728; H 1.978 -0.117 -2.057; H -1.804 -1.209 -1.874; H -1.734 0.342 -2.214; H -0.556 2.713 -0.164; H 0.041 2.372 -1.571; H 0.460 -2.761 0.126; H -0.249 -2.559 -1.277; H 1.886 -0.779 1.999; H 0.475 -1.342 2.474; O 1.045 4.140 5.447; H 0.490 3.628 4.813; H 0.509 4.193 6.252; O 0.303 0.480 5.222; H 0.063 1.300 4.735; H 1.281 0.392 5.111; O 1.167 3.271 -2.465; H 1.871 2.676 -2.765; H 1.553 3.756 -1.687; O 3.019 0.234 4.857; H 3.145 0.259 3.874; H 3.364 -0.627 5.134; O -2.068 -4.192 -4.476; H -2.320 -3.611 -5.212; H -1.271 -4.649 -4.790; O -1.669 -2.845 -2.142; H -1.815 -3.334 -2.990; H -2.240 -3.241 -1.448; O -0.814 -1.340 3.651; H -0.405 -0.685 4.294; H -0.962 -2.159 4.147; O -2.893 -3.388 0.249; H -3.857 -3.345 0.358; H -2.618 -4.178 0.742; O 3.566 -0.453 -2.071; H 3.830 -0.822 -1.187; H 4.083 0.361 -2.169; O 4.268 -1.509 0.356; H 3.944 -0.881 1.047; H 3.752 -2.317 0.496; O 2.009 4.505 -0.182; H 1.216 4.278 0.360; H 2.701 3.901 0.173; O -2.801 1.076 4.019; H -2.040 1.685 3.906; H -2.412 0.200 3.859"}], "notes_on_the_results": {"doubts": ["H₃P₂O₇⁻: Other clusters with outer waters were dropped as DFT relaxed them (in 5 attempts, a hydroxide or hydronium ion split off), so any that lasted may be untypical."]}, "run_times": ["a search by a learned potential (OrbMol-v2, with a cheap continuum), with single points by B3LYP-D4 in C-PCM water in PySCF, 2 runs (3 to 21 atoms): 18 to 189 s each on 8 vCPUs (AMD EPYC).", "relaxation of the likeliest forms by B3LYP-D4 in C-PCM water, in PySCF, 4 runs (12 to 18 atoms): 63 to 296 s each on 8 vCPUs (AMD EPYC, Intel Xeon).", "a search by a learned potential (OrbMol-v2, with a cheap continuum), with single points and forces by B3LYP-D4 in C-PCM water in PySCF (21 atoms): 198 s on 8 vCPUs (Intel Xeon).", "relaxation of the likeliest forms by B3LYP-D4 in C-PCM water, in PySCF (3 atoms): 17 s on 4 vCPUs (AMD EPYC).", "vibrations by B3LYP-D4 in C-PCM water, in PySCF, 2 runs (3 to 12 atoms): 5 to 289 s each on 4 vCPUs (AMD EPYC).", "def2-TZVPD single points in PySCF, in four functionals in SMD water, and in ωB97M-V also in C-PCM and a vacuum, 9 runs (3 to 18 atoms): 11 to 359 s each on 4 vCPUs (AMD EPYC, Intel Xeon).", "vibrations by B3LYP-D4 in C-PCM water, in PySCF, 6 runs (12 to 25 atoms): 103 to 2,435 s each on 16 vCPUs (AMD EPYC, Intel Xeon).", "a search for forms with more bound waters by a learned potential (OrbMol-v2, with a cheap continuum), with single points by B3LYP-D4 in C-PCM water in PySCF (21 atoms): 81 s on 8 vCPUs (Intel Xeon).", "a search of outer waters by a learned potential (OrbMol-v2, with a cheap continuum), 11 runs (48 to 64 atoms): 508 to 1,552 s each on 32 vCPUs (AMD EPYC, Intel Xeon).", "relaxation with outer waters by B3LYP-D4 in C-PCM water, in PySCF, 12 runs (48 to 51 atoms): 537 to 1,752 s each on 16 vCPUs (AMD EPYC, Intel Xeon).", "a search of outer waters by a learned potential (OrbMol-v2, with a cheap continuum), with a closed-shell stand-in for the centre, 5 runs (51 to 64 atoms): 748 to 1,819 s each on 32 vCPUs (AMD EPYC, Intel Xeon).", "vibrations with outer waters by B3LYP-D4 in C-PCM water, in PySCF, 17 runs (48 to 64 atoms): 1,272 to 3,525 s each on 32 vCPUs (AMD EPYC, Intel Xeon).", "def2-TZVPD single points in PySCF, in three functionals in SMD water, 9 runs (48 to 51 atoms): 755 to 1,238 s each on 16 vCPUs (AMD EPYC, Intel Xeon).", "a search by a learned potential (OrbMol-v2, with a cheap continuum), with single points by B3LYP-D4 in C-PCM water in PySCF (12 atoms): 96 s on 16 vCPUs (AMD EPYC).", "a search by a learned potential (OrbMol-v2, with a cheap continuum), with single points and forces by B3LYP-D4 in C-PCM water in PySCF, 2 runs (12 to 31 atoms): 86 to 1,007 s each on 16 vCPUs (AMD EPYC).", "relaxation of the likeliest forms by B3LYP-D4 in C-PCM water, in PySCF (28 atoms): 1,296 s on 16 vCPUs (AMD EPYC).", "def2-TZVPD single points in PySCF, in four functionals in SMD water, and in ωB97M-V also in C-PCM and a vacuum, 4 runs (22 to 28 atoms): 620 to 952 s each on 8 vCPUs (AMD EPYC).", "vibrations by B3LYP-D4 in C-PCM water, in PySCF (28 atoms): 1,383 s on 32 vCPUs (AMD EPYC).", "relaxation with outer waters by B3LYP-D4 in C-PCM water, in PySCF, 4 runs (61 to 64 atoms): 1,600 to 2,032 s each on 32 vCPUs (AMD EPYC).", "def2-TZVPD single points in PySCF, in three functionals in SMD water (61 atoms): 1,495 s on 32 vCPUs (AMD EPYC).", "def2-TZVPD single points in PySCF, in three functionals in SMD water (64 atoms): 1,116 s on 60 vCPUs (Intel Xeon)."]}